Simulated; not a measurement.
{"formula": "Sc", "space_group": "P6_3/mmc", "property": "optical response and colour of a metal", "method": {"name": "r²SCAN", "program": "dft", "known_error": "In our tests on 21 metals, its reflectance near 633 nm missed the measured one by 4 percentage points in the median, but by 19 to 28 in copper, TiN and AuAl₂, and in an earlier test by 38 in VN."}, "notes": ["The spectrum is that of independent particles, without local fields or spin–orbit coupling. The free electrons' damping isn't calculated, but taken as 0.1 eV. The transitions between bands are smeared by 0.1 eV, and their lifetimes, which would smooth peaks and dips, are left out.", "A reflectance is a flat surface's at normal incidence, and the colour is that of its mirror reflection in daylight. They and ε are means over polarisations. The film is free-standing and has that mean ε, and the sunlight is AM1.5G. The sphere is far smaller than the wavelength, and a value for a range is a mean over photon energy. The dip is the lowest clear local minimum from 390 to 750 nm, and its place is only rough.", "These are the figures of the magnetic order that is given, and can change much with that order. The plasma energy and colour can be far off if the moments are false.", "The lowest plasmon is taken as the first energy at which ε₁ rises through zero with an ε₂ under 2, or under 5 if that zero is sharp. The strongest peak of energy loss can lie far higher.", "The remaining notes are on the crystal's structure and ground state.", "A crystal with this formula and space group has been made, but this one began from another, predicted structure, and needn't have the same arrangement of atoms.", "r²SCAN can give a metal moments that are too large, or that the real one lacks, and can choose the wrong order."], "structure": {"cell": {"a": 3.28, "c": 10.751}, "sites": [["Sc", "2a", 0, 0, 0], ["Sc", "2c", "1/3", "2/3", 0.25]], "relaxed_in": "r²SCAN", "starting_structure": "a calculated one from the Alexandria database"}, "values": {"unscreened_plasma_energy_of_free_electrons_eV": 2.7, "least_unscreened_plasma_energy_over_polarisations_eV": 2.05, "polarisation_of_plasmon_and_onset": "across c", "lowest_plasmon_eV": 7.47, "interband_onset_eV": null, "reflectance_percent": {"450 nm": 50, "550 nm": 48, "633 nm": 52, "650 nm": 52}, "permittivity_at_633_nm": {"ε1": -2.2, "ε2": 15}, "dip_in_reflectance": {"wavelength_nm": 530, "reflectance_percent": 48}, "interband_ε2": {"0.5 eV": 45, "0.75 eV": 35, "1 eV": 28, "1.25 eV": 27, "1.5 eV": 22, "2 eV": 14, "3 eV": 9.7, "5 eV": 2.8}, "plasmonic_quality_−ε1/ε2_at_633_nm": 0.15, "colour_CIELAB": {"L*": 75, "a*": 3, "b*": -1, "C*": 3}, "sunlight_absorbed_by_an_opaque_piece_percent": 45, "daylight_through_a_10_nm_film_percent": 32, "width_of_hyperbolic_range_eV": 0.0, "absorption_of_a_small_sphere_in_water_um2_per_um3": {"400 to 700 nm": 21, "700 to 1350 nm": 6.1}, "mean_interband_ε2_from_800_to_2500_nm": 31}, "ground_state": {"method": "r²SCAN", "program": "dft", "energy_above_hull_meV_per_atom": 34, "magnetic_order": "antiferromagnetic"}, "notes_on_the_results": {"notes": ["The free electrons' plasma energy is 2.70 eV (3.0 across c and 2.0 along c). The plasmon is given for light polarised across c, where the crystal conducts best. That polarisation's ε₁ first rises through zero at 0.50 eV, but with an ε₂ of 39 that is too damped to count as a plasmon. The lowest zero that is sharp, or has little loss, is the plasmon at 7.47 eV. By axis, the lowest plasmons are: 7.47 eV (a zero at 0.50 eV is too damped) across c and 5.49 eV (a zero at 0.15 eV is too damped) along c.", "Up to 8 eV, the mean ε₂ of the transitions between bands has local peaks of 7.4 at 6.3 eV and 4.4 at 7.8 eV. For light polarised across c, the ε₂ of the transitions between bands is already over 1 at 0.3 eV, the lowest energy that is looked at, so no onset is given. A clear window, in which it stays under 1 just above the plasmon, is looked for only where the plasmon lies under 5 eV.", "At 633 nm, depending on the polarisation, it reflects 54% across c and 47% along c, a contrast of 7 points.", "Between 0.5 and 5 eV, a small sphere of it in water absorbs with its most prominent peak at 4.92 eV, where its cross-section for each volume is 151 μm² per μm³ and ε is −2.4 + 3.0i. The sphere's plasmon needs ε₁ near −3.5 and a small ε₂.", "From 0.51 eV to 0.93 eV, ε₁ is negative for one polarisation and positive for another, and that is the widest of several such stretches. But to count as hyperbolic it has to be larger in size than ε₂ in both, and no such range is 0.05 eV wide. Within that stretch it comes nearest at 0.72 eV, where ε is 6.9 + 34i across c and −11 + 45i along c.", "The remaining notes are on the crystal's structure and ground state.", "Another structure of this formula, a measured one (COD 9011704) in space group P6_3/mmc too but with its atoms arranged differently, lies 34 meV per atom below the crystal."]}, "run_times": {"this_property": ["r²SCAN single point with independent-particle optics (4 atoms, 2,800 k-points, 73 bands, k·p interpolation between the k-points, spin-polarised): 2.3 min on 4 vCPUs (AMD EPYC)."]}}